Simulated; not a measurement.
{"formula": "Pd4ZnIn3", "space_group": "P4/mmm", "property": "electric field gradients and quadrupole couplings", "method": {"name": "r²SCAN", "program": "dft", "known_error": "In our tests on 74 crystals, 83 quadrupole couplings of various elements lay typically 10% from the measured ones, and within 25% four times in five, though small ones can be far off."}, "notes": ["Spin–orbit coupling is left out, which can move the gradients at and beside In. In our tests it moved some heavy elements' by next to nothing, and Bi's in Bi₂Se₃ by over half."], "caution": "Some of these results are doubtful; see the notes after them.", "structure": {"cell": {"a": 3.199, "c": 12.951}, "sites": [["Pd", "2g", 0, 0, 0.1114], ["Pd", "2g", 0, 0, 0.3684], ["Zn", "1c", 0.5, 0.5, 0], ["In", "1d", 0.5, 0.5, 0.5], ["In", "2h", 0.5, 0.5, 0.2388]], "relaxed_in": "r²SCAN", "starting_structure": "a calculated one from the Alexandria database"}, "values": {"sites": null}, "ground_state": {"method": "r²SCAN", "program": "dft", "energy_above_hull_meV_per_atom": 22, "magnetic_order": "none"}, "notes_on_the_results": {"notes": ["The gradients are for atoms at rest. Vzz is the tensor's principal value of largest size, in 10²¹ V/m², and η its asymmetry. C_Q is the size of eQVzz/h, for ¹¹⁵In, which has spin 9/2 and Q = +772 mb (Stone, IAEA, INDC(NDS)-0833, 2021). A site's number counts its element's sites in the structure's order. None is given as a value, since a gradient at In didn't settle.", "At In1, Vzz = −1.13 along c and η = 0, so ¹¹⁵In has C_Q = 21.1 MHz and its highest NQR line at 3.51 MHz.", "The gradient at In2 didn't settle, since its Vzz of about −0.20 changes by 0.07 on a coarser mesh of k-points.", "By Löwdin's projections, In1's p orbital along the axis of Vzz holds 0.74 electrons, and the two across it 0.71 each on average. These counts move charge from anions to cations, so they compare only between sites with like neighbours, and to about 0.03 electron. In our tests an imbalance of under 0.2 electron followed the gradient poorly.", "Vzz at other sites: Pd1 −1.04, Pd2 +1.84, Zn +0.83.", "At another element's site that isn't called unsure, a coarser mesh of k-points may change the gradient by up to a quarter, or by 0.04 × 10²¹ V/m² where it is small."]}, "run_times": {"this_property": ["r²SCAN single point with electric field gradients (8 atoms, 3,240 k-points): 16 s on 16 vCPUs (AMD EPYC).", "r²SCAN single point with electric field gradients (8 atoms, 1,452 k-points): 30 s on 4 vCPUs (AMD EPYC).", "r²SCAN single point (8 atoms, 676 k-points): 26 s on 4 vCPUs (AMD EPYC).", "Together these used 8.0 vCPU-minutes."]}}